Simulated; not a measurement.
{"formula": "Mg4Au5Al", "space_group": "P4/mmm", "property": "electric field gradients and quadrupole couplings", "method": {"name": "r²SCAN", "program": "dft", "known_error": "In our tests on 74 crystals, 83 quadrupole couplings of various elements lay typically 10% from the measured ones, and within 25% four times in five, though small ones can be far off."}, "notes": ["Spin–orbit coupling is left out, which can move the gradients at and beside Au. In our tests it moved some heavy elements' by next to nothing, and Bi's in Bi₂Se₃ by over half."], "caution": "Some of these results are doubtful; see the notes after them.", "structure": {"cell": {"a": 3.227, "c": 16.519}, "sites": [["Mg", "2g", 0, 0, 0.1012], ["Mg", "2g", 0, 0, 0.3035], ["Au", "1c", 0.5, 0.5, 0], ["Au", "2h", 0.5, 0.5, 0.2024], ["Au", "2h", 0.5, 0.5, 0.4088], ["Al", "1b", 0, 0, 0.5]], "relaxed_in": "r²SCAN", "starting_structure": "a calculated one from the Alexandria database"}, "values": {"sites": null}, "ground_state": {"method": "r²SCAN", "program": "dft", "energy_above_hull_meV_per_atom": 25, "magnetic_order": "none"}, "notes_on_the_results": {"notes": ["The gradients are for atoms at rest. Vzz is the tensor's principal value of largest size, in 10²¹ V/m², and η its asymmetry. C_Q is the size of eQVzz/h, for ¹⁹⁷Au, which has spin 3/2 and Q = +547 mb (Stone, IAEA, INDC(NDS)-0833, 2021). A site's number counts its element's sites in the structure's order. None is given as a value, since a gradient at Au didn't settle.", "The gradient at Au1 didn't settle, since its Vzz of about +1.40 changes by 0.42 on a coarser mesh of k-points.", "At Au2, Vzz = +3.41 along c and η = 0, so ¹⁹⁷Au has C_Q = 45.1 MHz and its NQR line at 22.6 MHz. A coarser mesh of k-points changes it by 6%.", "At Au3, Vzz = −3.43 along c (towards a neighbouring Au) and η = 0, so ¹⁹⁷Au has C_Q = 45.4 MHz and its NQR line at 22.7 MHz. A coarser mesh of k-points changes it by 5%.", "By Löwdin's projections, Au2's d orbitals hold 9.83 electrons, and dxy + dx²−y² − (dxz + dyz)/2 − dz² is 0.00, with z along the axis of Vzz; Au3's d orbitals hold 9.70 electrons, and dxy + dx²−y² − (dxz + dyz)/2 − dz² is −0.02, with z along the axis of Vzz. These counts move charge from anions to cations, so they compare only between sites with like neighbours, and to about 0.03 electron. A positive imbalance makes Vzz more positive, but uneven p orbitals, which aren't counted, often outweigh it.", "Vzz at other sites: Mg1 +0.06, Mg2 +0.05, Al −0.31.", "At another element's site that isn't called unsure, a coarser mesh of k-points may change the gradient by up to a quarter, or by 0.04 × 10²¹ V/m² where it is small."]}, "run_times": {"this_property": ["r²SCAN single point with electric field gradients, 2 runs (10 atoms, 800 eV cutoff): 22 s (1,176 k-points) and 32 s (2,352 k-points) on 16 vCPUs (AMD EPYC).", "r²SCAN single point (10 atoms, 484 k-points): 21 s on 4 vCPUs (AMD EPYC).", "Together these used 16 vCPU-minutes."]}}